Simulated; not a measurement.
{"formula": "Ba3Ca2Si2N6", "space_group": "C2/c", "property": "point defect", "of": {"defect": "Li on Ca's site"}, "method": {"name": "DD-RSH-CAM supercell at one k-point, with the atoms held where r²SCAN left them after a search in PBEsol, and corrected for its size", "program": "VASP 6.6.1, with our DFT code for the band gap and the permittivities, and pydefect 0.10.1 for the correction", "known_error": "Four deep acceptors' levels were 0.4 to 1.2 eV deeper than measured."}, "notes": ["Charges from +1 to −1 were calculated, in a supercell of 78 atoms whose images lie 10.1 Å apart. There, at one mean-value k-point, away from Γ, VASP relaxed nine defect structures with PBEsol, and then, with r²SCAN, the best at each charge that the defect held. A relaxation stops, often at its first step in the second functional, once it is predicted to gain under 4 meV more in the first or 8 meV in the second, and that gain is counted. One that runs out of steps may have up to 50 meV left. The size correction (after Kumagai and Oba) uses a static permittivity of 16.4 to 19.9 by axis.", "VASP then ran DD-RSH-CAM on four of the defect's structures and on the perfect cell, with the atoms held. Those are the states that were stable in r²SCAN or might become so, and the hybrid hasn't tested any other charge. The valence-band top is the perfect cell's highest level, moved by r²SCAN's step from its k-point to the true top, and the gap of 3.1 eV is DD-RSH-CAM's by our DFT code. DD-RSH-CAM's share of exact exchange falls from 100% at short range to 19% at long range, which is the inverse of the crystal's electronic permittivity, and is half way between at 0.4 Å.", "Only the nearest neighbours are listed, so longer bonds may be left out.", "The remaining notes are on the crystal's structure and ground state.", "The gap in r²SCAN is typically 20 to 30% too narrow, by our tests."], "caution": "Some of these results are doubtful; see the notes after them.", "structure": {"cell": {"a": 10.06, "b": 6.833, "c": 13.288, "beta": 101.51}, "sites": [["Ba", "4e", 0, 0.0964, 0.25], ["Ba", "8f", 0.0599, 0.2373, 0.9923], ["Ca", "8f", 0.152, 0.4406, 0.7174], ["Si", "8f", 0.221, 0.3511, 0.4205], ["N", "8f", 0.0637, 0.4535, 0.3707], ["N", "8f", 0.1671, 0.1036, 0.6613], ["N", "8f", 0.2126, 0.0908, 0.4461]], "relaxed_in": "r²SCAN", "starting_structure": "a calculated one from the Materials Project"}, "values": {"host_band_gap_eV": 3.11, "stable_charges": [0, -1], "further_charges_may_be_stable": true, "transition_levels": [{"charges": "0/-1", "above_valence_band_eV": 0.76, "below_conduction_band_eV": 2.35}]}, "ground_state": {"method": "r²SCAN", "program": "our DFT code", "energy_above_hull_meV_per_atom": 0, "magnetic_order": "none"}, "notes_on_the_results": {"notes": ["As the Fermi level rises through the gap, the defect's charge goes from 0 to −1. (0/−1) lies 0.76 eV above the valence-band top and 2.35 eV below the conduction-band bottom. No positive state was found to be stable in the gap (but no starting structure put a second hole into the first one's distortion).", "Counting from the valence-band top, the study from r²SCAN's energies, in HSE06's gap of 2.6 eV, has (0/−1) at 0.42 eV. That puts (0/−1) 2.22 eV below HSE06's conduction-band bottom. That study's energy at a charge of 0 isn't plain r²SCAN's, whose self-interaction tends to spread a carrier. The trapped hole's energy is taken from its orbital, as calculated in the same structure without that carrier.", "At a charge of −1, it has 3 N at 2.08 to 2.28 Å, where Ca had 5 N at 2.36 to 2.79 Å (of which 2 N are now 3.09 to 3.49 Å away), and lies 0.6 Å off the site. At a charge of 0, with one unpaired electron and 54% of the atoms' spin on one N, it has 3 N at 2.14 to 2.26 Å, where Ca had 5 N at 2.36 to 2.79 Å (of which 2 N are now 2.78 to 3.32 Å away), and lies 0.4 Å off the site.", "At a charge of 0, DD-RSH-CAM leaves a force of 0.8 eV/Å, net of any in the perfect cell, on an atom, so that state might gain up to some tenths of an eV by relaxing. With self-interaction taken out, the study in r²SCAN traps a hole 0.42 eV from the valence-band top, at a charge of 0. Methods can differ by half an eV or more on such a carrier, even on one structure."]}, "run_times": {"this_property": ["Our DFT code, r²SCAN DFPT permittivity and Born charges with their ground state (26 atoms, 36 k-points, further k-points of its own for the field's response): 27 s on 16 vCPUs (AMD EPYC).", "Our DFT code, RPA@r²SCAN dielectric matrix at one q-point with its ground state (26 atoms, 3 k-points, 1,867 empty bands, 150 eV screening cutoff): 79 s on 16 vCPUs (AMD EPYC).", "Our DFT code, DD-RSH-CAM single point (26 atoms, 30 k-points): 4.9 min on 16 vCPUs (AMD EPYC).", "Our DFT code, DD-RSH-CAM's screened stand-in single point with band energies (26 atoms, 30 k-points, bands at 2 k-points): 6.1 min on 16 vCPUs (AMD EPYC).", "Our DFT code, r²SCAN single point (26 atoms, 24 k-points): 15 s on 4 vCPUs (AMD EPYC).", "Our DFT code, HSE06 single point with band energies (26 atoms, 30 k-points, bands at 2 k-points): 3.7 min on 16 vCPUs (AMD EPYC).", "Our DFT code, r²SCAN single point with band energies (26 atoms, 42 k-points, bands at 4 k-points): 9 s on 16 vCPUs (AMD EPYC).", "Our DFT code, r²SCAN DFPT Γ-point phonons, permittivity and Born charges with their ground state (26 atoms, 36 k-points, further k-points of its own for the field's response): 2.3 min on 16 vCPUs (AMD EPYC).", "pydefect, finite-size charge corrections, 19 runs: 2 to 4 s each on 4 vCPUs, summing to 56 s.", "Its runs, timed or not, include those on the perfect crystal, and the semilocal search for the defect's structures."]}}